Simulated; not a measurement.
{"formula": "Co3Sb(PO4)4", "space_group": "Pm", "property": "band gap and magnetic moments under pressure", "method": {"name": "r²SCAN+U (U = 2.3 eV on Co), from cells of slightly less and more volume with the shape and atoms relaxed, at 0 K", "program": "dft", "known_error": "In our tests of r²SCAN on nine mostly stiff crystals without moments, the gap's dE/d ln V was on average 1.0 eV from the measured one and its dE/dP 7 meV per GPa, though a soft crystal's error per GPa can be many times that, and those tests say nothing of a magnet's slopes."}, "notes": ["The slopes leave out spin–orbit coupling, which can change them.", "The remaining notes are on the crystal's structure and ground state.", "In our tests on oxides, the gap in r²SCAN with a U missed measured ones by 0.5 eV on average, and was about as often too wide as too narrow.", "r²SCAN+U can choose the wrong magnetic order, or give one to a crystal that really has none."], "caution": "Some of these results are doubtful; see the notes after them.", "values": {"gap_slope_with_pressure_meV_per_GPa": -15.1, "gap_slope_with_log_volume_eV": 0.86, "least_direct_gap_slope_with_log_volume_eV": 0.88, "log_moment_slope_with_log_volume": 0.0, "hydrostatic_bulk_modulus_GPa": 56.8}, "structure": {"cell": {"a": 4.833, "b": 5.827, "c": 9.785, "beta": 89.81}, "sites": [["Co", "1a", 0, 0, 0], ["Co", "1a", 0.363, 0, 0.4857], ["Co", "1b", 0.5182, 0.5, 0.03], ["Sb", "1b", 0.8784, 0.5, 0.5523], ["P", "1a", 0.5626, 0, 0.171], ["P", "1a", 0.8409, 0, 0.6874], ["P", "1b", 0.0597, 0.5, 0.8595], ["P", "1b", 0.3063, 0.5, 0.3576], ["O", "1a", 0.1424, 0, 0.655], ["O", "1a", 0.2509, 0, 0.1418], ["O", "1a", 0.5991, 0, 0.325], ["O", "1a", 0.7644, 0, 0.835], ["O", "1b", 0.1434, 0.5, 0.699], ["O", "1b", 0.2812, 0.5, 0.2085], ["O", "1b", 0.6141, 0.5, 0.4016], ["O", "1b", 0.7493, 0.5, 0.8599], ["O", "2c", 0.1449, 0.3005, 0.4353], ["O", "2c", 0.1982, 0.2901, 0.9246], ["O", "2c", 0.7111, 0.2053, 0.1008], ["O", "2c", 0.6901, 0.2091, 0.6089]], "relaxed_in": "r²SCAN+U (U = 2.3 eV on Co)", "starting_structure": "a calculated one from the Materials Project"}, "ground_state": {"method": "r²SCAN+U", "program": "dft", "energy_above_hull_meV_per_atom": 78, "band_gap_eV": 0.96, "band_gap_with_spin_orbit_eV": 0.93, "magnetic_order": "antiferromagnetic", "kind_of_order_is_decided_in_this_method": false}, "notes_on_the_results": {"notes": ["With 2% less and more volume (steps of 0.02 in ln V), and the shape and atoms relaxed, in the same magnetic order, the pressure changes by +1.18 and −1.09 GPa, which is a bulk modulus of 56.8 GPa. Each 1% of volume changes a by 0.32%, b by 0.34% and c by 0.34%, and the angles too.", "The r²SCAN+U gap changes by −17 meV when squeezed and by +17 meV when stretched, so dE/d ln V is 0.86 eV and dE/dP is −15.1 meV per GPa.", "The least direct gap changes by −18 meV when squeezed and by +17 meV when stretched, so its dE/d ln V is 0.88 eV and its dE/dP is −15.4 meV per GPa.", "The integral of the spin density's size, which is 0.41 μB per atom, changes by −0.01% when squeezed and by 0.00% when stretched, so d ln m/d ln V is 0.00.", "A slope of under 1 eV in the volume is within the method's error, so even its sign is unsure."]}, "run_times": {"this_property": ["r²SCAN+U relaxation in a fixed cell, 9 runs (48 atoms, 64 k-points, spin-polarised): from 2.4 min (5 steps) to 17 min (9 steps) on 16 vCPUs, summing to 69 min.", "r²SCAN+U single point with band energies, 3 runs (48 atoms, 64 k-points, bands at 49 k-points, spin-polarised): 92 s to 3.2 min each on 16 vCPUs, summing to 6.2 min.", "Together these used 20 vCPU-hours."]}}